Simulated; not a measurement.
{"formula": "NaPbMoF6", "space_group": "P-31c", "property": "band gap", "method": {"name": "HSE06, without phonons or spin–orbit coupling", "program": "dft", "known_error": "In our one test on a magnet of a 4d or 5d metal HSE06's gap was about 2 eV wider than the measured one, and in 44 magnetic insulators of 3d metals it missed by 0.7 eV on average."}, "notes": ["The least direct gap is taken within one spin.", "Spin–orbit coupling, which is left out, may narrow this gap.", "In our tests on 186 insulators with lead, it took 0.3 eV off the gap in the median, and up to 1.4.", "HSE06's band edges were sought on its k-mesh, at points where the ground state's bands lie at or near their edges, and where its own levels pointed to a narrower gap. So a place that symmetry doesn't fix is usually taken from those bands, and is only rough.", "Excitations within a partly filled d shell can absorb light far below this gap.", "An atomic sphere holds only a third to three quarters of a 4d or 5d ion's spin.", "Coordinates of k are in the reciprocal axes of the conventional cell.", "The remaining notes are on the crystal's structure and ground state.", "The gap in r²SCAN+U may be too narrow, but a U on Mo or W can also open a gap in a crystal that is really a metal.", "r²SCAN+U can choose the wrong magnetic order, or give one to a crystal that really has none."], "caution": "The crystal's structure or ground state is in some doubt; see the notes after the results.", "values": {"band_gap_eV": 3.84, "gap_type": "indirect", "valence_top_at": "near k = (0.66, −0.33, 0.32)", "conduction_bottom_at": "M", "least_direct_gap_eV": 3.92, "least_direct_gap_at": "M", "band_gap_with_spin_orbit_eV": null, "sizes_of_the_largest_moments_within_atomic_spheres_μB": {"Mo": 1.76}}, "structure": {"cell": {"a": 5.721, "c": 10.18}, "sites": [["Na", "2c", "1/3", "2/3", 0.25], ["Pb", "2b", 0, 0, 0], ["Mo", "2d", "2/3", "1/3", 0.25], ["F", "12i", 0.027, 0.367, 0.639]], "relaxed_in": "r²SCAN+U (U = 2.7 eV on Mo)", "starting_structure": "a calculated one from the Alexandria database"}, "ground_state": {"method": "r²SCAN+U", "program": "dft", "energy_above_hull_meV_per_atom": 7, "band_gap_eV": 3.83, "band_gap_with_spin_orbit_eV": 3.33, "magnetic_order": "ferromagnetic", "kind_of_order_is_decided_in_this_method": false}, "notes_on_the_results": {"notes": ["Both edges belong to the majority spin.", "HSE06 with spin–orbit coupling isn't set up here for magnets. The change that the coupling makes in r²SCAN+U would leave a gap of 3.34 eV, but what it does to this partly filled shell there needn't hold in HSE06.", "The remaining notes are on the crystal's structure and ground state.", "The magnetic order is undecided, since the lowest states are too close to rank with confidence.", "The gap depends on the order: in r²SCAN+U and on the same k-points, another state, with opposed spins and no net moment, has a gap that is 0.22 eV wider."]}, "run_times": {"this_property": ["HSE06 single point with band energies (18 atoms, 32 k-points, bands at 1 k-point, spin-polarised): 24 s on 16 vCPUs (AMD EPYC).", "PBEsol+U single point (18 atoms, 12 k-points, spin-polarised): 14 s on 4 vCPUs (Intel Xeon).", "HSE06 single point (18 atoms, 32 k-points, spin-polarised): 26 s on 16 vCPUs (Intel Xeon).", "Together these used 14 vCPU-minutes."]}}